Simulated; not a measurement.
{"formula": "HfZrN2", "space_group": "P6_3/mmc", "property": "phonon spectrum", "method": {"name": "harmonic phonons by finite displacements in r²SCAN", "program": "The DFT code for the forces and phonopy 4.13 for the interpolation, with our own scripts for the force constants and sums", "known_error": "In our tests on crystals that r²SCAN makes metals without moments, the entropy at 298 K was typically 2% from the measured one and at worst 13% too low (13 crystals), the highest optical frequency at Γ, without any longitudinal shift, typically 4% and at worst 14% (14), and the zone's boundary wasn't tested."}, "notes": ["The force constants are from frozen waves at 8 distinct wavevectors, on a superlattice that is at least 12 Å across.", "The electrons are smeared by 0.15 eV, which weakens any anomaly that comes from the Fermi surface.", "The sums over the modes are given whether or not the crystal survives to each temperature, and leave out anharmonicity, thermal expansion and the electrons' part.", "The k-points can move a metal's low modes far: in our tests a denser mesh raised one by half in one metal, and made a large imaginary one real in another.", "An instability that the Fermi surface causes between the calculated wavevectors could be missed, as could a weak one to a uniform strain.", "The Debye temperature is that of a Debye spectrum with the same mean frequency, and can lie far from the usual one, which rests on the sound waves.", "The dispersion's lines are in the reciprocal axes of the conventional cell, and run from Γ up to the wave that doubles the primitive cell. A point with * is interpolated, which is least sure for the lowest branches, and can make a real mode imaginary.", "The values leave out spin–orbit coupling."], "caution": "Some of these results are doubtful; see the notes after them.", "structure": {"cell": {"a": 3.193, "c": 10.766}, "sites": [["Hf", "2a", 0, 0, 0], ["Zr", "2c", "1/3", "2/3", 0.25], ["N", "4f", "1/3", "2/3", 0.6151]], "relaxed_in": "r²SCAN", "starting_structure": "a calculated one from the Alexandria database"}, "values": {"has_imaginary_modes": false, "highest_frequency_cm-1": 588, "optical_frequencies_at_gamma_cm-1": [80, 80, 140, 140, 143, 143, 162, 189, 223, 464, 464, 474, 474, 486, 524, 524, 529, 529, 563, 581, 587], "frequencies_at_zone_boundary_cm-1": {"A": [58, 58, 58, 58, 102, 102, 141, 141, 141, 141, 240, 240, 468, 468, 468, 468, 530, 530, 530, 530, 543, 543, 588, 588], "M": [112, 113, 133, 135, 199, 207, 221, 222, 235, 249, 269, 281, 490, 497, 499, 505, 506, 506, 537, 546, 546, 547, 564, 586], "L": [114, 114, 134, 134, 203, 203, 222, 222, 242, 242, 276, 276, 496, 496, 499, 499, 506, 506, 543, 543, 544, 544, 576, 576]}, "dispersion_cm-1": {"(ζ, 0, 0)": {"ζ = 0": [0, 0, 0, 80, 80, 140, 140, 143, 143, 162, 189, 223, 464, 464, 474, 474, 486, 524, 524, 529, 529, 563, 581, 587], "ζ = 1/8*": [59, 60, 91, 99, 106, 138, 148, 157, 165, 185, 197, 220, 466, 468, 475, 485, 492, 515, 524, 529, 531, 558, 583, 583], "ζ = 1/4": [96, 104, 112, 135, 152, 163, 175, 186, 215, 216, 224, 225, 474, 477, 480, 485, 487, 513, 537, 539, 542, 555, 574, 583], "ζ = 3/8*": [109, 121, 126, 129, 187, 197, 207, 212, 231, 241, 255, 266, 485, 489, 493, 494, 495, 503, 540, 548, 550, 558, 560, 584], "ζ = 1/2": [112, 113, 133, 135, 199, 207, 221, 222, 235, 249, 269, 281, 490, 497, 499, 505, 506, 506, 537, 546, 546, 547, 564, 586]}, "(ζ, ζ, 0)": {"ζ = 0": [0, 0, 0, 80, 80, 140, 140, 143, 143, 162, 189, 223, 464, 464, 474, 474, 486, 524, 524, 529, 529, 563, 581, 587], "ζ = 1/6*": [101, 116, 123, 131, 163, 171, 187, 194, 223, 228, 231, 237, 479, 482, 483, 486, 499, 510, 521, 537, 553, 555, 574, 580], "ζ = 1/4": [113, 118, 150, 152, 188, 191, 219, 222, 239, 243, 267, 267, 485, 490, 492, 499, 511, 512, 526, 539, 552, 560, 561, 575], "ζ = 1/3*": [116, 116, 177, 177, 178, 178, 231, 233, 245, 245, 272, 272, 479, 492, 496, 496, 521, 521, 531, 531, 553, 553, 568, 570], "ζ = 1/2": [112, 113, 133, 135, 199, 207, 221, 222, 235, 249, 269, 281, 490, 497, 499, 505, 506, 506, 537, 546, 546, 547, 564, 586]}, "(0, 0, ζ)": {"ζ = 0": [0, 0, 0, 80, 80, 140, 140, 143, 143, 162, 189, 223, 464, 464, 474, 474, 486, 524, 524, 529, 529, 563, 581, 587], "ζ = 1/8*": [16, 16, 29, 79, 79, 140, 140, 142, 142, 155, 197, 229, 464, 464, 473, 473, 491, 525, 525, 529, 529, 563, 582, 587], "ζ = 1/4*": [32, 32, 56, 75, 75, 139, 140, 140, 142, 142, 214, 237, 465, 465, 472, 472, 505, 527, 527, 530, 530, 562, 585, 587], "ζ = 3/8*": [46, 46, 68, 68, 81, 121, 140, 140, 141, 141, 230, 242, 466, 466, 470, 470, 524, 529, 529, 531, 531, 556, 587, 588], "ζ = 1/2": [58, 58, 58, 58, 102, 102, 141, 141, 141, 141, 240, 240, 468, 468, 468, 468, 530, 530, 530, 530, 543, 543, 588, 588]}}, "density_of_states": {"bin_width_cm-1": 40, "percent_of_modes": [0, 1, 9, 9, 10, 13, 8, 0, 0, 0, 0, 4, 21, 17, 9]}, "mean_frequency_cm-1": 353, "mean_frequency_by_element_cm-1": {"Hf": 149, "Zr": 227, "N": 518}, "debye_temperature_of_the_mean_frequency_K": 676, "widest_gap_cm-1": 183, "branch_groups": [{"branches": 12, "range_cm-1": [0, 281], "kinetic_energy_percent": {"Hf": 49, "Zr": 49}}, {"branches": 12, "range_cm-1": [464, 588], "kinetic_energy_percent": {"N": 98}}], "zero_point_energy_meV_per_atom": 65.6, "vibrational_free_energy_meV_per_atom": {"50 K": 65, "100 K": 64, "200 K": 56, "298 K": 40, "600 K": -45, "1000 K": -214}, "vibrational_entropy_J_per_K_mol_atoms": {"50 K": 0.9, "100 K": 4.4, "200 K": 12.2, "298 K": 19.0, "600 K": 34.1, "1000 K": 46.2}, "isochoric_heat_capacity_J_per_K_mol_atoms": {"50 K": 2.6, "100 K": 7.7, "200 K": 15.1, "298 K": 19.2, "600 K": 23.2, "1000 K": 24.3}, "isochoric_specific_heat_at_298_K_J_per_g_K": 0.257, "mean_on_site_force_constant_N_per_m": {"Hf": 267, "Zr": 295, "N": 224}, "rms_displacement_along_one_axis_at_298_K_Å": {"Hf": 0.051, "Zr": 0.046, "N": 0.058}, "rms_displacement_along_one_axis_at_0_K_Å": {"Hf": 0.027, "Zr": 0.03, "N": 0.049}, "rms_displacement_by_axis_at_298_K_Å": {"Hf": {"c": 0.056, "perpendicular to c": 0.048}, "Zr": {"c": 0.045, "perpendicular to c": 0.047}, "N": {"c": 0.057, "perpendicular to c": 0.058}}}, "ground_state": {"method": "r²SCAN", "program": "dft", "energy_above_hull_meV_per_atom": 0, "magnetic_order": "none"}, "notes_on_the_results": {"notes": ["The zone's boundary is listed only where a wave doubles the cell. The softest mode there has 75% of its kinetic energy on Hf and 18% on Zr, and moves the atoms mostly perpendicular to c. Hf moves furthest.", "It's calculated as a metal, without LO–TO splitting, so if the real crystal has a gap, the top of each band of modes may be too low.", "The remaining notes are on the crystal's structure and ground state.", "The ground state's bands, in r²SCAN, touch or overlap only slightly, and that functional can close a real gap."]}, "run_times": {"this_property": ["r²SCAN single point (8 atoms, 1,536 k-points): 39 s on 4 vCPUs (Intel Xeon).", "r²SCAN single point, 32 runs: from 38 s (16 atoms, 768 k-points) to 5.4 min (32 atoms, 384 k-points) on 16 vCPUs, summing to 73 min.", "phonopy, phonon spectrum and thermal properties from given force constants (8 atoms): 1 s on 4 vCPUs (AMD EPYC).", "phonopy, phonon density of states from given force constants (8 atoms): 2 s on 4 vCPUs (AMD EPYC).", "phonopy, phonon dispersion from given force constants (8 atoms): 1 s on 4 vCPUs (AMD EPYC).", "Together these used 20 vCPU-hours."]}}